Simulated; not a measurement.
{"formula": "Co5PtSe12", "space_group": "C2/m", "property": "orbital make-up of the electronic states", "method": {"name": "r²SCAN+rVV10, with Löwdin's projections of the states", "program": "our DFT code", "known_error": "In our tests on 61 crystals, our DFT code and VASP agreed within 0.05 eV on a centre and 1 point on a share nine times in ten, but another choice of orbitals often changes a share by 10 to 60% of itself, and typically moves a centre by 0.1 eV, or by 0.3 for an early metal's d and 0.7 for a metal's p."}, "notes": ["Our DFT code projects the states on free atoms' orbitals, made orthogonal by Löwdin's method, and our own script averages over energy, so counts and shares are approximate.", "A shell's centre is the mean energy of the middle 80% of its filled states, over all its element's atoms, and its marks are the means around their 10% and 90% points. Its count includes its share of the bonds, so a formally empty shell has one too.", "Energies are from the Fermi level, and states are counted down to −12 eV, or −17 for Se 4p. A shell may have gaps between its marks, so its centre is a mean and needn't be a level. Weight in a distant band can pull a mark far out, and the centre too.", "Densities of states are of both spins, and are converged to about 5%, except beside narrow peaks and in dips. Those at the Fermi level are averaged over about 0.1 eV, so beside a steep edge they take in its tail.", "The rest of the states lies in shells that aren't named, such as most elements' outer s, or in no orbital, as between the atoms. Most metals' empty p shells aren't projected on, so their neighbours' counts and shares take in part of that weight.", "These states are calculated without spin–orbit coupling, which would split Pt 5d and Se 4p."], "structure": {"cell": {"a": 6.029, "b": 10.443, "c": 10.877, "beta": 100.74}, "sites": [["Co", "2a", 0, 0, 0], ["Co", "4g", 0, 0.3305, 0], ["Co", "4h", 0, 0.1666, 0.5], ["Pt", "2d", 0, 0.5, 0.5], ["Se", "4i", 0.1078, 0, 0.3776], ["Se", "4i", 0.2953, 0, 0.8849], ["Se", "8j", 0.1344, 0.3247, 0.3776], ["Se", "8j", 0.2064, 0.1663, 0.1171]], "relaxed_in": "r²SCAN+rVV10", "starting_structure": "a calculated one from the Alexandria database"}, "values": {"filled_shells": {"Co 3d": {"electrons_per_atom": 7.7, "centre_eV": -1.67, "lower_mark_eV": -3.8, "upper_mark_eV": -0.5}, "Pt 5d": {"electrons_per_atom": 8.4, "centre_eV": -4.07, "lower_mark_eV": -5.9, "upper_mark_eV": -1.6}, "Se 4p": {"electrons_per_atom": 4.3, "centre_eV": -3.38, "lower_mark_eV": -5.8, "upper_mark_eV": -0.8}}, "states_at_the_fermi_level_per_eV_per_atom": 0.56, "mean_states_per_eV_per_atom_in_ranges_from_the_fermi_level": {"−1.5 to 0 eV": 1.24, "−0.3 to 0 eV": 0.58, "0 to 0.3 eV": 0.49, "0 to 1.5 eV": 0.31}, "shares_at_the_fermi_level_percent": {"Se 4p": 60, "Co 3d": 36, "Pt 5d": 1, "the rest": 3}, "states_at_the_fermi_level_per_eV_per_atom_of_its_element": {"Co 3d": 0.73, "Pt 5d": 0.13, "Se 4p": 0.5}}, "ground_state": {"method": "r²SCAN+rVV10", "program": "our DFT code", "energy_above_hull_meV_per_atom": 68, "magnetic_order": "none"}, "notes_on_the_results": {"notes": ["Within 1.5 eV of the Fermi level the density of states, per eV and atom and averaged over about 0.1 eV, is highest (2.30) at −1.05 eV. It stays above half of that from −1.28 to −0.48 eV. Within 1.5 eV of the Fermi level it is lowest (0.070) at +0.95 eV."]}, "run_times": {"this_property": ["Our DFT code, r²SCAN+rVV10 single point with density of states (18 atoms, 196 k-points, 1,014-point k-mesh for the density of states): 4.1 min on 16 vCPUs (Intel Xeon)."]}}